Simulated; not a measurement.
{"series": "BHOH* → BOH* + H*, on the clean faces of conductors", "what_changes": "the face", "about": "These values are gathered from the members' own records, and the series may have further members that aren't given here. A pair of members is compared in the methods that have both. The methods disagree on it if two put it in opposite orders, each by more than any stated margin, and it's otherwise too close to tell if one is within that margin. Signs are counted likewise. A percentage is null where the mean size is within the margin. Agreement between methods doesn't show that they're right.", "quantities": [{"quantity": "the reaction's energy, in eV", "methods_and_checks": ["Plane-wave PAW DFT. rev-vdW-DF2 made the structures and vibrations, from starts that learned potentials proposed, and r²SCAN+rVV10, optB88-vdW and RPBE are single points on those structures. optB88-vdW is close kin to rev-vdW-DF2, so their agreement shows little, and RPBE has no dispersion, so it binds large fragments too weakly. A star marks what is adsorbed. Each fragment is alone in its cell on a clean face, where a film that grows is crowded and rough. Energies are electronic, with no zero-point energy unless they say so. Against 9 binding energies of H, O and small molecules on Ru, Rh and Ir, derived from measurements, the mean absolute error was 0.33 eV (29% of the mean size) in rev-vdW-DF2, 0.49 (43%) in r²SCAN+rVV10, 0.33 (29%) in optB88-vdW and 0.29 (25%) in RPBE. In rev-vdW-DF2, all of them were too strong. RPBE's error is mostly that of NH₃ and two alkanes, which it binds too weakly or not at all. In rev-vdW-DF2, 7 differences between them of over 0.2 eV (0.61 on average) were 25% off, and 100% had the right sign. So rev-vdW-DF2 missed our pass mark (0.2 eV and 25%, with differences under 50% off and 85% right in sign). Trends between faces are barely tested. No measured case had a halogen, a precursor or a large ligand, or was on Mo or a compound."], "members": [{"member": "Mo(110)", "rev-vdW-DF2": -0.16, "r²SCAN+rVV10": -0.19, "optB88-vdW": -0.15, "RPBE": -0.14}, {"member": "Mo(111)", "rev-vdW-DF2": -0.03, "r²SCAN+rVV10": -0.07, "optB88-vdW": -0.03, "RPBE": -0.08}, {"member": "Mo(321)", "rev-vdW-DF2": -0.31, "r²SCAN+rVV10": -0.36, "optB88-vdW": -0.32, "RPBE": -0.36}, {"member": "Ru(0001)", "rev-vdW-DF2": -0.18, "r²SCAN+rVV10": -0.18, "optB88-vdW": -0.18, "RPBE": -0.16}, {"member": "W(110)", "rev-vdW-DF2": -0.18, "r²SCAN+rVV10": -0.24, "optB88-vdW": -0.16, "RPBE": -0.18}], "agreement": {"margin": 0.05, "all methods but RPBE": {"on_each_member's_sign": {"agree": 4, "disagree": 0, "too_close_to_tell": 1}, "on_each_pair's_order": {"agree": 7, "disagree": 0, "too_close_to_tell": 3}}, "all methods": {"on_each_member's_sign": {"agree": 4, "disagree": 0, "too_close_to_tell": 1}, "on_each_pair's_order": {"agree": 7, "disagree": 0, "too_close_to_tell": 3}}, "r²SCAN+rVV10 against rev-vdW-DF2": {"on_each_member's_sign": {"agree": 4, "disagree": 0, "too_close_to_tell": 1}, "on_each_pair's_order": {"agree": 7, "disagree": 0, "too_close_to_tell": 3}, "mean_difference": -0.036, "mean_absolute_difference_as_percent_of_the_mean_size": 20.9, "mean_absolute_difference_in_changes_between_members_as_percent_of_their_mean_size": 24.1}, "optB88-vdW against rev-vdW-DF2": {"on_each_member's_sign": {"agree": 4, "disagree": 0, "too_close_to_tell": 1}, "on_each_pair's_order": {"agree": 7, "disagree": 0, "too_close_to_tell": 3}, "mean_difference": 0.004, "mean_absolute_difference_as_percent_of_the_mean_size": 4.7, "mean_absolute_difference_in_changes_between_members_as_percent_of_their_mean_size": 12.1}, "RPBE against rev-vdW-DF2": {"on_each_member's_sign": {"agree": 4, "disagree": 0, "too_close_to_tell": 1}, "on_each_pair's_order": {"agree": 7, "disagree": 0, "too_close_to_tell": 3}, "mean_difference": -0.012, "mean_absolute_difference_as_percent_of_the_mean_size": 16.3, "mean_absolute_difference_in_changes_between_members_as_percent_of_their_mean_size": 36.2}}}, {"quantity": "the barrier, as the rise from the reactants to the highest of them, the top and the products, in eV", "methods_and_checks": ["Plane-wave PAW DFT. rev-vdW-DF2 made the structures and vibrations, from starts that learned potentials proposed, and r²SCAN+rVV10, optB88-vdW and RPBE are single points on those structures. optB88-vdW is close kin to rev-vdW-DF2, so their agreement shows little, and RPBE has no dispersion, so it binds large fragments too weakly. A star marks what is adsorbed. Each fragment is alone in its cell on a clean face, where a film that grows is crowded and rough. Energies are electronic, with no zero-point energy unless they say so. Against 15 barriers of small molecules on Ru, Rh, Ir and NiAl, derived from measurements (three are those of functionals that match molecular beams, one of them RPBE), the mean absolute error was 0.41 eV (46% of the mean size) in rev-vdW-DF2, 0.50 (55%) in r²SCAN+rVV10, 0.35 (39%) in optB88-vdW and 0.16 (18%) in RPBE. On average rev-vdW-DF2 put the 7 from the gas 0.56 eV (77%) too low, the 5 splittings on the surface 0.29 eV (31%) too low and the 3 recombinations 0.28 eV (22%) too high. In rev-vdW-DF2, 29 differences between them of over 0.2 eV (0.87 on average) were 58% off, and 86% had the right sign. So rev-vdW-DF2 missed our pass mark (0.2 eV and 25%, with differences under 50% off and 85% right in sign). RPBE met it. Trends between faces are barely tested. No measured case had a halogen, a precursor or a large ligand, or was on Mo or a silicide."], "members": [{"member": "Mo(110)", "rev-vdW-DF2": 0.13, "r²SCAN+rVV10": 0.11, "optB88-vdW": 0.16, "RPBE": 0.14}, {"member": "Mo(111)", "rev-vdW-DF2": 0.24, "r²SCAN+rVV10": 0.23, "optB88-vdW": 0.27, "RPBE": 0.24}, {"member": "Mo(321)", "rev-vdW-DF2": 0.18, "r²SCAN+rVV10": 0.17, "optB88-vdW": 0.21, "RPBE": 0.17}, {"member": "Ru(0001)", "note": "The B–H distance is already 1.53 Å in the minimum before this saddle, as such a bond is stretched in the reactant too. ", "rev-vdW-DF2": 0.0, "r²SCAN+rVV10": 0.0, "optB88-vdW": 0.0, "RPBE": 0.01}, {"member": "W(110)", "rev-vdW-DF2": 0.17, "r²SCAN+rVV10": 0.14, "optB88-vdW": 0.19, "RPBE": 0.17}], "agreement": {"margin": 0.05, "all methods but RPBE": {"on_each_member's_sign": {"agree": 4, "disagree": 0, "too_close_to_tell": 1}, "on_each_pair's_order": {"agree": 7, "disagree": 0, "too_close_to_tell": 3}}, "all methods": {"on_each_member's_sign": {"agree": 4, "disagree": 0, "too_close_to_tell": 1}, "on_each_pair's_order": {"agree": 7, "disagree": 0, "too_close_to_tell": 3}}, "r²SCAN+rVV10 against rev-vdW-DF2": {"on_each_member's_sign": {"agree": 4, "disagree": 0, "too_close_to_tell": 1}, "on_each_pair's_order": {"agree": 7, "disagree": 0, "too_close_to_tell": 3}, "mean_difference": -0.014, "mean_absolute_difference_as_percent_of_the_mean_size": 9.7, "mean_absolute_difference_in_changes_between_members_as_percent_of_their_mean_size": 13.2}, "optB88-vdW against rev-vdW-DF2": {"on_each_member's_sign": {"agree": 4, "disagree": 0, "too_close_to_tell": 1}, "on_each_pair's_order": {"agree": 7, "disagree": 0, "too_close_to_tell": 3}, "mean_difference": 0.022, "mean_absolute_difference_as_percent_of_the_mean_size": 15.3, "mean_absolute_difference_in_changes_between_members_as_percent_of_their_mean_size": 13.2}, "RPBE against rev-vdW-DF2": {"on_each_member's_sign": {"agree": 4, "disagree": 0, "too_close_to_tell": 1}, "on_each_pair's_order": {"agree": 7, "disagree": 0, "too_close_to_tell": 3}, "mean_difference": 0.002, "mean_absolute_difference_as_percent_of_the_mean_size": 4.2, "mean_absolute_difference_in_changes_between_members_as_percent_of_their_mean_size": 9.4}}}]}